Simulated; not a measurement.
{"formula": "ScMg4In5", "space_group": "P4/mmm", "property": "magnetic ground state among collinear orders", "method": {"name": "r²SCAN", "program": "dft", "known_error": "On metals with no moment on V to Ni or in an f shell in our tests, it told rightly whether a magnet has a net moment or is an antiferromagnet in 4 of 7, gave moments to 7 of 18 that have no magnetic order, and made weak magnets' moments several times too large. Its competing phases and elements may have used any of our builds. Put on one zero, their energies agreed within 0.13 meV per atom in nine of ten, but about one magnetic run in fifty ended in another state."}, "notes": ["The moments are spins alone, and a site's is that within a sphere whose radius is about 0.4 of its atom's shortest bond.", "r²SCAN can give a metal moments that are too large, or that the real one lacks, and can choose the wrong order."], "caution": "Some of these results are doubtful; see the notes after them.", "structure": {"cell": {"a": 3.23, "c": 21.636}, "sites": [["Sc", "1a", 0, 0, 0], ["Mg", "2g", 0, 0, 0.1981], ["Mg", "2g", 0, 0, 0.3997], ["In", "1d", 0.5, 0.5, 0.5], ["In", "2h", 0.5, 0.5, 0.0994], ["In", "2h", 0.5, 0.5, 0.2987]], "relaxed_in": "r²SCAN", "starting_structure": "a calculated one from the Alexandria database"}, "values": {"magnetic_order": "antiferromagnetic", "kind_of_order_is_decided_in_this_method": true, "net_moment_μB_per_formula_unit": 0.0, "site_moments_μB": {"Sc": [0.4, -0.4]}, "list_of_orders": [{"order": "parallel spins", "energy_meV_per_magnetic_atom": 0}, {"order": "the ground state's order (spins opposed in none of the Sc–Sc pairs at 3.23 Å, none at 4.57 Å and all at 21.64 Å)", "energy_meV_per_magnetic_atom": 0.7}, {"order": "spins opposed in 1/4 of the Sc–Sc pairs at 3.23 Å, half at 4.57 Å and none at 21.64 Å", "energy_meV_per_magnetic_atom": 21}, {"order": "spins opposed in half of the Sc–Sc pairs at 3.23 Å, all at 4.57 Å and all at 21.64 Å (0.3 μB on Sc)", "energy_meV_per_magnetic_atom": 30}]}, "ground_state": {"method": "r²SCAN", "program": "dft", "energy_above_hull_meV_per_atom": 47}, "notes_on_the_results": {"notes": ["By their coarse meshes of k-points, the list's energies can be several meV off.", "Spins are parallel out to 20.69 Å, and opposed in all of the Sc–Sc pairs at 21.64 Å and in none at 21.67 Å. The spins form alternating (001) layers, 21.6 Å apart.", "This is the lowest state found from nine collinear starts. The list's distances and energies, per Sc, are from rougher runs with fewer k-points, on the structure relaxed from parallel spins. With the full k-points, and relaxed only where that promised a gain, this state lies 4.8 meV per Sc below parallel spins. Relaxing this order promised next to no gain, so its structure is the one to which the parallel start relaxed. The list leaves out further states, from +38 up."]}}